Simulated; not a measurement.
{"series": "recombinative desorption, as the crystal changes (reaction: H* + H* → H₂(g); face: (001)-2×1; cover of the other sites: none; site: neighbouring atoms of two dimers in one row; strain: strained by −1.5% in its plane)", "what_changes": "the crystal", "about": "These values are gathered from the members' own records, and the series may have further members that aren't given here. A pair of members is compared in the methods that have both. The methods disagree on it if two put it in opposite orders, each by more than any stated margin, and it's otherwise too close to tell if one is within that margin. Signs are counted likewise. A percentage is null where the mean size is within the margin. Agreement between methods doesn't show that they're right.", "quantities": [{"quantity": "the barrier from the lowest earlier minimum on the surface to the saddle, in eV", "methods_and_checks": ["Plane-wave PAW DFT on slabs in the DFT code, with no zero-point terms. A learned potential proposed the structures, r²SCAN+rVV10 converged them, and any other method is a single point on those. This sort of step missed our check against measurements. Against 6 measured barriers to the desorption of H₂ from Si, Ge and diamond, and of HCl and HBr from Ge, with zero-point terms added and the lowest of our mechanisms for each, r²SCAN+rVV10 was off by 0.33 eV on average (15% of their mean size), and too high in 4. On the same structures the error was 0.34 eV (15%) in HSE06-D3(BJ), 0.43 eV (19%) in rev-vdW-DF2, 0.49 eV (21%) in RPBE. Of 8 differences over 0.3 eV between those cases, r²SCAN+rVV10 had the right sign in 8, and was off by 0.63 eV (39%) on average. Most of the references rest on desorption peaks with an assumed prefactor, and are uncertain by about 15%. The largest misses, on diamond, are each for one mechanism. RPBE has no dispersion term, so can put a state that dispersion binds, as it does a large adsorbed molecule, far too high. The methods' agreement is therefore also counted without it."], "members": [{"member": "Ge, at neighbouring atoms of two dimers in one row (Ge–H and Ge–H)", "r²SCAN+rVV10": 1.48, "HSE06-D3(BJ)": 1.56, "rev-vdW-DF2": 1.21, "RPBE": 1.24}, {"member": "Si, at neighbouring atoms of two dimers in one row (Si–H and Si–H)", "note": "Its own record lists a doubt.", "r²SCAN+rVV10": 2.13, "HSE06-D3(BJ)": 2.05, "rev-vdW-DF2": 1.72, "RPBE": 1.76}], "agreement": {"margin": 0.03, "all methods but RPBE": {"on_each_member's_sign": {"agree": 2, "disagree": 0}, "on_each_pair's_order": {"agree": 1, "disagree": 0}}, "all methods": {"on_each_member's_sign": {"agree": 2, "disagree": 0}, "on_each_pair's_order": {"agree": 1, "disagree": 0}}, "HSE06-D3(BJ) against r²SCAN+rVV10": {"on_each_member's_sign": {"agree": 2, "disagree": 0}, "on_each_pair's_order": {"agree": 1, "disagree": 0}, "mean_difference": 0.0, "mean_absolute_difference_as_percent_of_the_mean_size": 4.4, "mean_absolute_difference_in_changes_between_members_as_percent_of_their_mean_size": 24.6}, "rev-vdW-DF2 against r²SCAN+rVV10": {"on_each_member's_sign": {"agree": 2, "disagree": 0}, "on_each_pair's_order": {"agree": 1, "disagree": 0}, "mean_difference": -0.34, "mean_absolute_difference_as_percent_of_the_mean_size": 18.8, "mean_absolute_difference_in_changes_between_members_as_percent_of_their_mean_size": 21.5}, "RPBE against r²SCAN+rVV10": {"on_each_member's_sign": {"agree": 2, "disagree": 0}, "on_each_pair's_order": {"agree": 1, "disagree": 0}, "mean_difference": -0.305, "mean_absolute_difference_as_percent_of_the_mean_size": 16.9, "mean_absolute_difference_in_changes_between_members_as_percent_of_their_mean_size": 20.0}}}, {"quantity": "the largest rise on the whole way from the reactants to the products, any desorption included, in eV", "methods_and_checks": ["Plane-wave PAW DFT on slabs in the DFT code, with no zero-point terms. A learned potential proposed the structures, r²SCAN+rVV10 converged them, and any other method is a single point on those. This sort of step missed our check against measurements. Against 6 measured barriers to the desorption of H₂ from Si, Ge and diamond, and of HCl and HBr from Ge, with zero-point terms added and the lowest of our mechanisms for each, r²SCAN+rVV10 was off by 0.33 eV on average (15% of their mean size), and too high in 4. On the same structures the error was 0.34 eV (15%) in HSE06-D3(BJ), 0.43 eV (19%) in rev-vdW-DF2, 0.49 eV (21%) in RPBE. Of 8 differences over 0.3 eV between those cases, r²SCAN+rVV10 had the right sign in 8, and was off by 0.63 eV (39%) on average. Most of the references rest on desorption peaks with an assumed prefactor, and are uncertain by about 15%. The largest misses, on diamond, are each for one mechanism. RPBE has no dispersion term, so can put a state that dispersion binds, as it does a large adsorbed molecule, far too high. The methods' agreement is therefore also counted without it."], "members": [{"member": "Ge, at neighbouring atoms of two dimers in one row (Ge–H and Ge–H)", "r²SCAN+rVV10": 1.48, "HSE06-D3(BJ)": 1.56, "rev-vdW-DF2": 1.21, "RPBE": 1.24}, {"member": "Si, at neighbouring atoms of two dimers in one row (Si–H and Si–H)", "note": "Its own record lists a doubt.", "r²SCAN+rVV10": 2.13, "HSE06-D3(BJ)": 2.05, "rev-vdW-DF2": 1.72, "RPBE": 1.76}], "agreement": {"margin": 0.03, "all methods but RPBE": {"on_each_member's_sign": {"agree": 2, "disagree": 0}, "on_each_pair's_order": {"agree": 1, "disagree": 0}}, "all methods": {"on_each_member's_sign": {"agree": 2, "disagree": 0}, "on_each_pair's_order": {"agree": 1, "disagree": 0}}, "HSE06-D3(BJ) against r²SCAN+rVV10": {"on_each_member's_sign": {"agree": 2, "disagree": 0}, "on_each_pair's_order": {"agree": 1, "disagree": 0}, "mean_difference": 0.0, "mean_absolute_difference_as_percent_of_the_mean_size": 4.4, "mean_absolute_difference_in_changes_between_members_as_percent_of_their_mean_size": 24.6}, "rev-vdW-DF2 against r²SCAN+rVV10": {"on_each_member's_sign": {"agree": 2, "disagree": 0}, "on_each_pair's_order": {"agree": 1, "disagree": 0}, "mean_difference": -0.34, "mean_absolute_difference_as_percent_of_the_mean_size": 18.8, "mean_absolute_difference_in_changes_between_members_as_percent_of_their_mean_size": 21.5}, "RPBE against r²SCAN+rVV10": {"on_each_member's_sign": {"agree": 2, "disagree": 0}, "on_each_pair's_order": {"agree": 1, "disagree": 0}, "mean_difference": -0.305, "mean_absolute_difference_as_percent_of_the_mean_size": 16.9, "mean_absolute_difference_in_changes_between_members_as_percent_of_their_mean_size": 20.0}}}, {"quantity": "the reaction energy, in eV", "methods_and_checks": ["Plane-wave PAW DFT on slabs in the DFT code, with no zero-point terms. A learned potential proposed the structures, r²SCAN+rVV10 converged them, and any other method is a single point on those. This sort of step missed our check against measurements. Against 6 measured barriers to the desorption of H₂ from Si, Ge and diamond, and of HCl and HBr from Ge, with zero-point terms added and the lowest of our mechanisms for each, r²SCAN+rVV10 was off by 0.33 eV on average (15% of their mean size), and too high in 4. On the same structures the error was 0.34 eV (15%) in HSE06-D3(BJ), 0.43 eV (19%) in rev-vdW-DF2, 0.49 eV (21%) in RPBE. Of 8 differences over 0.3 eV between those cases, r²SCAN+rVV10 had the right sign in 8, and was off by 0.63 eV (39%) on average. Most of the references rest on desorption peaks with an assumed prefactor, and are uncertain by about 15%. The largest misses, on diamond, are each for one mechanism. RPBE has no dispersion term, so can put a state that dispersion binds, as it does a large adsorbed molecule, far too high. The methods' agreement is therefore also counted without it."], "members": [{"member": "Ge, at neighbouring atoms of two dimers in one row (Ge–H and Ge–H)", "r²SCAN+rVV10": 0.99, "HSE06-D3(BJ)": 0.93, "rev-vdW-DF2": 0.6, "RPBE": 0.44}, {"member": "Si, at neighbouring atoms of two dimers in one row (Si–H and Si–H)", "note": "Its own record lists a doubt.", "r²SCAN+rVV10": 1.89, "HSE06-D3(BJ)": 1.79, "rev-vdW-DF2": 1.43, "RPBE": 1.29}], "agreement": {"margin": 0.03, "all methods but RPBE": {"on_each_member's_sign": {"agree": 2, "disagree": 0}, "on_each_pair's_order": {"agree": 1, "disagree": 0}}, "all methods": {"on_each_member's_sign": {"agree": 2, "disagree": 0}, "on_each_pair's_order": {"agree": 1, "disagree": 0}}, "HSE06-D3(BJ) against r²SCAN+rVV10": {"on_each_member's_sign": {"agree": 2, "disagree": 0}, "on_each_pair's_order": {"agree": 1, "disagree": 0}, "mean_difference": -0.08, "mean_absolute_difference_as_percent_of_the_mean_size": 5.6, "mean_absolute_difference_in_changes_between_members_as_percent_of_their_mean_size": 4.4}, "rev-vdW-DF2 against r²SCAN+rVV10": {"on_each_member's_sign": {"agree": 2, "disagree": 0}, "on_each_pair's_order": {"agree": 1, "disagree": 0}, "mean_difference": -0.425, "mean_absolute_difference_as_percent_of_the_mean_size": 29.5, "mean_absolute_difference_in_changes_between_members_as_percent_of_their_mean_size": 7.8}, "RPBE against r²SCAN+rVV10": {"on_each_member's_sign": {"agree": 2, "disagree": 0}, "on_each_pair's_order": {"agree": 1, "disagree": 0}, "mean_difference": -0.575, "mean_absolute_difference_as_percent_of_the_mean_size": 39.9, "mean_absolute_difference_in_changes_between_members_as_percent_of_their_mean_size": 5.6}}}]}